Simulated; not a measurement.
{"formula": "Cr3Ga", "space_group": "Pm-3n", "property": "phonon-limited electrical resistivity", "method": {"name": "An attempt at harmonic phonons and their coupling to each spin's electrons by linear response in PBEsol, without spin–orbit coupling", "program": "dft", "known_error": "It leaves out magnons and disorder of the spins, and in our tests it gave 0.24 to 0.79 times the measured resistivities of seven magnets that are ordered at 300 K, and Fe's current a polarisation of 21%, against 77% measured in a film (arXiv:2412.20531)."}, "notes": ["It's in PBEsol since we don't run r²SCAN's linear response on magnets.", "The remaining notes are on the crystal's structure and ground state.", "r²SCAN puts the magnetic metals Cr, Fe and Co too low in energy beside many of their compounds, so one that has been made can seem unstable, most of all where that element is among its competing phases.", "r²SCAN can give a metal moments that are too large, or that the real one lacks, and can choose the wrong order.", "r²SCAN's large moments on Cr made several metals' volumes over 5% too large in our tests."], "caution": "The crystal's structure or ground state is in some doubt; see the notes after the results.", "values": {"resistivity_300K_microohm_cm": null}, "structure": {"cell": {"a": 4.859}, "sites": [["Cr", "6c", 0.25, 0, 0.5], ["Ga", "2a", 0, 0, 0]], "relaxed_in": "r²SCAN", "starting_structure": "a measured one from the Crystallography Open Database"}, "ground_state": {"method": "r²SCAN", "program": "dft", "energy_above_hull_meV_per_atom": 66, "magnetic_order": "antiferromagnetic"}, "notes_on_the_results": {"notes": ["No value is given. PBEsol loses its moments, so the response would be of another state than the ground state's. Either state may be the real one.", "The remaining notes are on the crystal's structure and ground state.", "Its volume ends 14% larger than in the measured structure from which it began, which is beyond the usual error.", "In its magnetic order, a distortion strains the crystal by up to 0.2% and shifts atoms by up to 0.09 Å, which is averaged out in the structure that is given."]}, "run_times": {"this_property": ["PBEsol single point, 3 runs (8 atoms): from 6 s (11×11×11 k-mesh) to 55 s (11×11×11 k-mesh, spin-polarised) on 4 vCPUs (Intel Xeon), summing to 75 s.", "PBEsol relaxation (8 atoms, 500 k-points, spin-polarised, 7 steps): 14 s on 16 vCPUs (AMD EPYC).", "PBEsol relaxation (8 atoms, 500 k-points, 4 steps): 26 s on 4 vCPUs (Intel Xeon).", "Together these used 10 vCPU-minutes."]}}